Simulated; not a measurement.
{"formula": "RbLiLu2O4", "space_group": "Cmcm", "property": "refractive index and optical absorption", "method": {"name": "r²SCAN by independent particles, moved to HSE06's gap, without excitons, local fields, phonons or spin–orbit coupling", "program": "dft", "known_error": "In our tests on 54 crystals with direct gaps over 1.2 eV, it missed the refractive index measured below the gap by 3% on average, while Abbe numbers were about a quarter too high, and absorption near the edge was often only half the measured."}, "notes": ["r²SCAN puts lutetium's filled 4f level too high, so it may form the valence top here or mix into it, where a real crystal's doesn't.", "Coordinates of k are in the reciprocal axes of the conventional cell.", "The remaining notes are on the crystal's structure and ground state.", "The gap in r²SCAN is typically 20 to 30% too narrow, by our tests."], "values": {"refractive_index_at_long_wavelengths": 1.87, "electronic_permittivity": 3.48, "refractive_index_at_589_nm": 1.89, "refractive_index_at_589_nm_by_polarisation": {"along a": 1.91, "along b": 1.88, "along c": 1.89}, "birefringence_at_long_wavelengths": 0.032, "birefringence_at_589_nm": 0.035, "abbe_number": 47, "onset_of_direct_absorption_at_1_per_μm_eV": 5.69, "onset_above_band_gap_eV": 0.41, "onset_of_direct_absorption_at_10_per_μm_eV": 6.11, "direct_absorption_at_589_nm_per_μm": 0, "efficiency_of_an_ideal_solar_cell_0.5_μm_thick_by_direct_absorption_percent": 0.0}, "structure": {"cell": {"a": 3.377, "b": 11.397, "c": 11.439}, "sites": [["Rb", "4c", 0, 0.0995, 0.25], ["Li", "4c", 0, 0.8179, 0.25], ["Lu", "8f", 0, 0.3652, 0.0587], ["O", "4a", 0, 0, 0], ["O", "4c", 0, 0.3981, 0.25], ["O", "8f", 0, 0.251, 0.5987]], "relaxed_in": "r²SCAN", "starting_structure": "a guess, made by putting other elements into another crystal's structure, and relaxing or resizing it with learned potentials"}, "ground_state": {"method": "r²SCAN", "program": "dft", "energy_above_hull_meV_per_atom": 0, "magnetic_order": "none"}, "notes_on_the_results": {"notes": ["Every transition is moved up by 1.21 eV, which makes the least direct gap 5.29 eV, as in HSE06. That is also its band gap, to within 0.02 eV.", "The transition across r²SCAN's least direct gap, at the zone-boundary point k = (0, 1, 0), is forbidden or nearly so: its Kane energy 2|p|²/m is under 0.01 eV. The first transition at that point whose mean Kane energy is 1 eV or more lies 0.60 eV higher.", "Direct absorption that is under 1 per μm, but can still matter in a thick piece, begins at the least direct gap of 5.29 eV.", "Some polarisation reaches 1 per μm at 5.65 eV, and at 5.81 eV all of them do, a spread of 0.16 eV. By axis, it is first reached at 5.69 eV along a, 5.81 eV along b and 5.65 eV along c.", "Up to 12 eV, the mean ε₂, smoothed by 0.1 eV, has peaks of 3.7 at 8.1 eV and 4.0 at 10.0 eV.", "The onsets share the error of HSE06's gap. In our tests on crystals other than halides to which it gave 4 to 6 eV, HSE06 missed 14 measured band gaps by 0.4 eV on average, nearly always too narrow, and 28 edges of absorption by as much, either way."]}, "run_times": {"this_property": ["HSE06 single point with band energies (16 atoms, 24 k-points, bands at 4 k-points): 12 s on 16 vCPUs (AMD EPYC).", "r²SCAN single point with independent-particle optics (16 atoms, 80 k-points, 40-point k-mesh for the optics, 154 bands, k·p interpolation between the k-points): 2.1 min on 4 vCPUs (Intel Xeon).", "r²SCAN single point with independent-particle optics (16 atoms, 80 k-points, 1 k-point for the optics, 48 empty bands): 39 s on 4 vCPUs (Intel Xeon).", "Together these used 14 vCPU-minutes."]}}